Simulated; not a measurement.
{"formula": "BaMgBiF", "space_group": "P4/nmm", "property": "electronic permittivity and Born charges", "method": {"name": "HSE06 perturbation theory, with the ions held, on the structure from r²SCAN+rVV10", "program": "dft", "known_error": "In our tests of HSE06 on 19 crystals without moments, the electronic permittivity was typically 2% from the measured one, and at worst 35% too low."}, "notes": ["The indices and the reflectance, at normal incidence, hold well below the gap and above the vibrations, and the polarisability is by Clausius and Mossotti's relation. A single permittivity is a mean over directions, and the single index and the reflectance follow from the mean electronic permittivity. The principal indices are listed lowest first, and the birefringence is their spread.", "Tensors have x along a and y in the plane of a and b, and a Born tensor is that of the atom at its site's listed position, with a row for each direction of the field.", "The structure's stability wasn't tested in HSE06.", "The values leave out spin–orbit coupling.", "The remaining notes are on the crystal's structure and ground state.", "Without spin–orbit coupling, the gap in r²SCAN+rVV10 of a compound of Pb, Bi or Po can be far wider than the real one, as it is in PbTe and Bi₂Te₃.", "With spin–orbit coupling a gap in r²SCAN+rVV10 is usually too narrow, so it needn't be nearer the real one than the gap without."], "caution": "Some of these results are doubtful; see the notes after them.", "values": {"electronic_permittivity": 7.23, "refractive_index": 2.69, "principal_refractive_indices": [2.338, 2.847, 2.847], "birefringence": 0.51, "reflectance_below_the_gap": 0.21, "electronic_polarisability_Å3_per_formula_unit": 17.0, "electronic_permittivity_tensor": [[8.11, 0, 0], [0, 8.11, 0], [0, 0, 5.47]], "born_charges_e": [{"site": "Ba", "mean": 3.17, "tensor": [[2.88, 0, 0], [0, 2.88, 0], [0, 0, 3.76]]}, {"site": "Mg", "mean": 1.31, "tensor": [[1.7, 0, 0], [0, 1.7, 0], [0, 0, 0.51]]}, {"site": "Bi", "mean": -2.46, "tensor": [[-2.93, 0, 0], [0, -2.93, 0], [0, 0, -1.54]]}, {"site": "F", "mean": -2.01, "tensor": [[-1.66, 0, 0], [0, -1.66, 0], [0, 0, -2.73]]}]}, "structure": {"origin_choice": 2, "cell": {"a": 4.656, "c": 9.748}, "sites": [["Ba", "2c", 0.25, 0.25, 0.3655], ["Mg", "2a", 0.75, 0.25, 0], ["Bi", "2c", 0.25, 0.25, 0.8156], ["F", "2b", 0.75, 0.25, 0.5]], "relaxed_in": "r²SCAN+rVV10", "starting_structure": "a calculated one, made by putting other elements into a structure from the Materials Project or the Crystallography Open Database and relaxing it with the learned potential PET-OMat"}, "ground_state": {"method": "r²SCAN+rVV10", "program": "dft", "energy_above_hull_meV_per_atom": 0, "magnetic_order": "none"}, "notes_on_the_results": {"notes": ["Where the gap without exact exchange is narrow or closed, as it is here, HSE06's electronic permittivity can be far off."]}, "run_times": {"this_property": ["HSE06 single point (8 atoms, 75 k-points): 14 s on 16 vCPUs (AMD EPYC).", "HSE06 DFPT permittivity and Born charges with their ground state (8 atoms, 75 k-points, 864-point k-mesh for the field's response in a reduced basis, 2,048-point k-mesh for the sum of the electric susceptibility, 18-point k-mesh for the exact exchange in that response): 9.4 min on 32 vCPUs (AMD EPYC).", "Together these used 5.1 vCPU-hours."]}}